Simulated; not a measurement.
{"material": "amorphous SiO₂/largely crystalline HfO₂ with an oxide layer of 75% Po and 25% Ga", "family": "dipole layers between amorphous silica and largely crystalline hafnia", "design": {"dopant": "Po", "codopant": "Ga", "share": 25}, "added_cations_1e14_per_cm2": {"Ga": 1.81, "Po": 5.44}, "method": "Learned potentials made this structure. NEP89 quenched the two films, and PET-MAD relaxed them, and then, with every mass set to 25 u, melted the middle of the stack at 5000 K, held it at 3200 K for 4.5 ps, cooled it to 1400 K in 9 ps and then to 100 K, and relaxed it. r²SCAN at 500 eV (PAW, Γ point, dipole correction) then relaxed it for up to 12 steps, towards 0.12 eV/Å. Atoms tagged 0 stayed where the potentials put them, and those tagged 2 moved as one body. The undoped stacks' and crystalline oxides' values were calculated beforehand in the DFT code, with the same PAW files. A threshold shift is the vacuum step of a blank, which is the same stack with a layer of HfO₂, less this stack's.", "check_against_measurements": "This method missed its check: for six elements, differences between mean shifts were 0.32 V off, where 0.25 was allowed and predicting no change gives 0.44. That supports a large change's direction, and not its size. The other quantities are unchecked. No measured shift was compared for Ga. No measured shift was compared for Po.", "limits": "There is no silicon channel, gate metal or fixed charge, and the layer was put at the interface by hand. The potentials have no explicit long-range electrostatics. PET-MAD's energies favour large dipoles more than r²SCAN's do, so it probably exaggerates differences between layers. The slab's free faces can set its gap. The melt's height is fixed by an assumed volume for each oxide, which the added thickness mostly repeats.", "note": "This is one small glass. Its step scatters from glass to glass by 0.6 to 1.2 V, depending on the layer, so only the mean of many is a prediction. A state's shares are as the DFT code divides it among the atoms, and another division would give other shares.", "zero_of_the_shifts": "The blank only adds HfO₂ to HfO₂, which should shift nothing, yet its vacuum step lies 0.26 ± 0.05 V from that of the stack with no layer, for an unknown cause. So the zero of these shifts is unsure by about that much, and those from the blank were mostly more negative than the measured ones.", "threshold_shift_of_all_cells_V": {"mean": -0.705, "standard_error": 0.066, "cells": 123, "mean_from_the_stack_with_no_layer": -0.446}, "r2SCAN": {"vacuum_step_hafnia_less_silica_eV": -1.303, "slab_gap_eV": 2.215, "highest_filled_state_shares": {"O": 0.96, "Si": 0.0, "Hf": 0.04, "Po": 0.0, "Ga": 0.0}, "lowest_empty_state_shares": {"O": 0.46, "Si": 0.01, "Hf": 0.04, "Po": 0.48, "Ga": 0.0}, "threshold_shift_V": -0.222, "largest_force_left_eV_per_angstrom": 0.097, "dopants": {"Ga": {"effective_coordination_number": 3.88, "oxygen_bond_angstrom": 1.825, "share_of_its_oxygens_on_Si": 0.75, "share_of_its_oxygens_on_Hf": 0.62}, "Po": {"effective_coordination_number": 3.61, "oxygen_bond_angstrom": 2.098, "share_of_its_oxygens_on_Si": 0.55, "share_of_its_oxygens_on_Hf": 0.5}}, "Si_O_Si_bridges": 36, "oxygens_on_one_Si": 25, "O_O_bonds": 0}, "structure_from_the_learned_potentials": {"cell_angstrom": [10.5, 10.5, 29.0], "elements": "O Si Si O O O Si O O O O Si O Si Si O Si Si O O O Si Si O O O O O O O O O Si O O O Si Si O O O Si O O O O Si O Si O Si O O O O Si O O Si Si O O Si Si O O Si O Si O O O Hf O O Hf O O Hf O O O Hf Hf Hf O O Hf O O Hf O O Hf O O O Hf O O O O O O Hf Hf O O O O O O O O O O O Hf Hf O O O O O O Hf Hf O O Hf O O Hf Hf Hf O O O O Hf O Hf Hf Hf O Po O Po O O Po Po O O O Po O O O O Ga O Po Ga O O O", "tags": "11011110011110101111101110110111100101000000001100000110011111001001000012212211222112212211122211111112211121121222122111212212221122222111122111111111111111111111111", "positions_angstrom": [[1.536, 2.37, 9.103], [1.686, 7.928, 9.176], [0.545, 3.571, 8.684], [0.918, 2.389, 11.616], [0.038, 4.321, 10.016], [8.283, 5.378, 17.791], [4.071, 0.239, 11.556], [4.433, 6.752, 5.097], [5.133, 9.379, 5.592], [8.995, 9.157, 10.579], [4.846, 5.47, 9.328], [0.096, 3.823, 11.571], [9.4, 7.037, 12.131], [8.955, 9.348, 6.733], [0.595, 6.959, 16.303], [5.259, 4.156, 5.152], [6.08, 4.881, 14.939], [9.43, 7.631, 10.614], [1.13, 6.633, 14.722], [5.887, 1.934, 9.799], [9.141, 3.563, 12.21], [8.358, 6.497, 7.987], [3.038, 8.13, 11.63], [4.556, 5.326, 15.436], [2.79, 0.883, 10.858], [4.256, 7.725, 7.534], [0.445, 7.528, 10.066], [5.772, 4.704, 13.31], [6.817, 6.023, 7.91], [5.068, 10.144, 10.443], [8.653, 6.666, 9.566], [0.291, 0.223, 10.087], [5.961, 0.393, 9.276], [9.848, 2.943, 7.709], [9.446, 10.3, 7.947], [1.744, 7.785, 12.58], [4.066, 5.213, 5.531], [1.349, 1.381, 10.356], [5.896, 3.523, 7.563], [5.955, 1.586, 5.637], [10.474, 4.151, 5.42], [6.244, 3.152, 6.017], [1.408, 8.662, 7.77], [2.59, 8.597, 5.529], [10.284, 9.016, 5.808], [8.441, 7.936, 7.307], [8.219, 9.568, 18.466], [8.831, 1.573, 10.317], [6.064, 0.06, 6.251], [7.864, 3.404, 5.83], [1.165, 8.214, 6.237], [2.559, 4.74, 5.083], [1.379, 4.453, 7.586], [7.422, 10.33, 9.266], [2.698, 8.722, 10.178], [1.242, 4.994, 6.034], [0.971, 6.608, 6.066], [2.446, 6.509, 9.004], [10.031, 2.381, 16.602], [9.076, 10.5, 9.579], [0.475, 2.12, 17.87], [7.194, 4.268, 9.799], [9.262, 3.897, 6.495], [3.867, 6.323, 8.324], [4.006, 6.823, 11.566], [5.434, 0.229, 7.751], [4.122, 8.143, 5.936], [3.61, 9.424, 12.474], [6.134, 4.733, 8.624], [9.126, 5.378, 7.137], [7.634, 10.082, 6.094], [3.843, 5.244, 7.13], [5.442, 0.421, 19.728], [5.458, 7.761, 22.1], [5.457, 10.484, 21.907], [3.114, 9.049, 17.938], [8.958, 7.76, 22.099], [7.21, 5.274, 23.862], [2.326, 1.652, 18.839], [5.523, 2.624, 18.77], [8.96, 10.484, 21.907], [0.207, 2.834, 23.912], [8.958, 3.981, 23.488], [9.408, 2.274, 19.498], [5.574, 7.337, 19.154], [3.707, 5.275, 23.862], [8.956, 2.51, 22.099], [2.236, 8.585, 14.558], [3.707, 8.083, 23.914], [7.207, 2.833, 23.917], [8.894, 5.529, 19.742], [0.01, 4.245, 19.547], [8.555, 10.468, 13.497], [8.959, 9.23, 23.49], [0.208, 8.082, 23.913], [0.209, 0.025, 23.864], [1.214, 10.262, 14.097], [6.93, 3.736, 17.884], [7.933, 3.751, 19.733], [9.567, 7.289, 16.01], [7.194, 6.645, 20.262], [4.144, 7.338, 17.522], [8.656, 2.61, 17.463], [0.207, 5.275, 23.862], [1.958, 3.98, 23.488], [7.373, 10.457, 15.164], [3.729, 6.087, 20.167], [1.475, 8.34, 16.439], [7.208, 0.023, 23.864], [2.782, 3.85, 19.069], [4.388, 8.934, 19.592], [8.96, 5.234, 21.904], [9.244, 8.265, 18.662], [1.959, 10.483, 21.907], [5.458, 5.235, 21.906], [5.458, 2.51, 22.101], [7.161, 1.292, 20.3], [5.458, 3.981, 23.489], [7.207, 6.646, 22.388], [6.884, 6.284, 15.134], [0.576, 1.577, 20.308], [6.696, 3.753, 15.851], [1.958, 2.509, 22.099], [5.876, 1.288, 15.27], [3.708, 2.834, 23.915], [3.708, 1.394, 22.39], [4.611, 4.061, 19.962], [7.208, 8.082, 23.916], [1.957, 5.234, 21.905], [1.958, 9.23, 23.489], [1.816, 7.8, 19.067], [2.88, 2.197, 16.783], [0.207, 6.645, 22.388], [5.459, 9.231, 23.49], [0.206, 1.394, 22.389], [1.957, 7.761, 22.097], [3.708, 0.024, 23.865], [9.55, 1.214, 15.541], [3.765, 1.662, 20.339], [1.691, 5.658, 19.484], [6.583, 7.561, 17.357], [7.207, 1.395, 22.39], [3.707, 6.646, 22.388], [5.172, 7.592, 15.781], [1.08, 5.843, 17.386], [3.968, 1.192, 14.702], [0.079, 6.646, 20.314], [2.34, 3.994, 16.077], [4.676, 1.241, 12.705], [3.184, 3.156, 14.323], [0.328, 9.103, 19.839], [3.814, 5.47, 13.157], [6.796, 9.349, 19.218], [0.99, 4.862, 12.455], [0.348, 3.422, 15.614], [10.223, 1.065, 13.56], [6.304, 8.934, 14.844], [5.61, 5.156, 18.643], [3.849, 7.294, 14.158], [1.525, 10.249, 18.586], [0.39, 6.5, 12.936], [9.245, 0.194, 19.056], [7.335, 2.711, 11.087], [8.01, 6.708, 16.604], [3.741, 9.272, 15.775], [7.938, 9.962, 16.935], [3.935, 0.42, 18.147]]}, "structure_after_r2SCAN": {"cell_angstrom": [10.5, 10.5, 29.0], "elements": "O Si Si O O O Si O O O O Si O Si Si O Si Si O O O Si Si O O O O O O O O O Si O O O Si Si O O O Si O O O O Si O Si O Si O O O O Si O O Si Si O O Si Si O O Si O Si O O O Hf O O Hf O O Hf O O O Hf Hf Hf O O Hf O O Hf O O Hf O O O Hf O O O O O O Hf Hf O O O O O O O O O O O Hf Hf O O O O O O Hf Hf O O Hf O O Hf Hf Hf O O O O Hf O Hf Hf Hf O Po O Po O O Po Po O O O Po O O O O Ga O Po Ga O O O", "tags": "11011110011110101111101110110111100101000000001100000110011111001001000012212211222112212211122211111112211121121222122111212212221122222111122111111111111111111111111", "positions_angstrom": [[1.555, 2.392, 9.101], [1.667, 7.918, 9.163], [0.545, 3.571, 8.684], [0.953, 2.416, 11.612], [0.0, 4.304, 10.015], [8.121, 5.536, 17.607], [4.079, 0.266, 11.561], [4.433, 6.752, 5.097], [5.133, 9.379, 5.592], [9.016, 9.184, 10.579], [4.848, 5.47, 9.334], [0.106, 3.837, 11.571], [9.326, 7.044, 12.099], [8.955, 9.348, 6.733], [0.454, 7.071, 16.178], [5.259, 4.156, 5.152], [6.048, 5.108, 14.733], [9.401, 7.643, 10.589], [1.037, 6.68, 14.644], [5.838, 1.91, 9.844], [9.192, 3.49, 12.276], [8.358, 6.497, 7.987], [2.964, 8.186, 11.602], [4.538, 5.496, 15.308], [2.836, 0.939, 10.823], [4.256, 7.725, 7.534], [0.414, 7.502, 10.034], [5.664, 4.88, 13.133], [6.817, 6.023, 7.91], [5.068, 10.12, 10.463], [8.62, 6.67, 9.566], [0.302, 0.257, 10.1], [5.944, 0.373, 9.282], [9.848, 2.943, 7.709], [9.446, 10.3, 7.947], [1.625, 7.87, 12.501], [4.066, 5.213, 5.531], [1.379, 1.399, 10.35], [5.896, 3.523, 7.563], [5.955, 1.586, 5.637], [10.474, 4.151, 5.42], [6.244, 3.152, 6.017], [1.408, 8.662, 7.77], [2.59, 8.597, 5.529], [10.284, 9.016, 5.808], [8.441, 7.936, 7.307], [8.026, 9.698, 18.235], [8.845, 1.598, 10.313], [6.064, 0.06, 6.251], [7.864, 3.404, 5.83], [1.165, 8.214, 6.237], [2.559, 4.74, 5.083], [1.379, 4.453, 7.586], [7.422, 10.362, 9.295], [2.644, 8.767, 10.144], [1.242, 4.994, 6.034], [0.971, 6.608, 6.066], [2.444, 6.508, 9.004], [9.794, 2.542, 16.478], [9.088, 10.518, 9.572], [0.218, 2.277, 17.753], [7.207, 4.242, 9.78], [9.262, 3.897, 6.495], [3.867, 6.323, 8.324], [3.92, 6.883, 11.558], [5.434, 0.229, 7.751], [4.122, 8.143, 5.936], [3.514, 9.482, 12.458], [6.134, 4.733, 8.624], [9.126, 5.378, 7.137], [7.634, 10.082, 6.094], [3.843, 5.244, 7.13], [5.236, 0.587, 19.554], [5.232, 7.939, 21.928], [5.231, 10.662, 21.734], [2.911, 9.199, 17.835], [8.731, 7.938, 21.926], [6.983, 5.452, 23.689], [2.027, 1.768, 18.744], [5.325, 2.777, 18.549], [8.734, 10.662, 21.735], [-0.019, 3.012, 23.739], [8.732, 4.159, 23.316], [9.049, 2.328, 19.39], [5.364, 7.45, 18.987], [3.481, 5.453, 23.689], [8.73, 2.688, 21.926], [2.052, 8.731, 14.441], [3.481, 8.261, 23.741], [6.981, 3.011, 23.744], [8.688, 5.682, 19.579], [-0.188, 4.442, 19.442], [8.248, 10.818, 13.269], [8.733, 9.408, 23.318], [-0.018, 8.261, 23.74], [-0.018, 0.203, 23.691], [0.973, 10.352, 13.972], [6.73, 3.928, 17.68], [7.687, 3.929, 19.534], [9.444, 7.422, 15.834], [6.983, 6.828, 20.077], [3.968, 7.539, 17.312], [8.398, 2.711, 17.323], [-0.02, 5.453, 23.689], [1.732, 4.158, 23.316], [7.168, 10.715, 15.008], [3.518, 6.202, 19.978], [1.318, 8.457, 16.318], [6.981, 0.201, 23.691], [2.565, 4.008, 18.782], [4.19, 9.053, 19.454], [8.733, 5.412, 21.732], [9.017, 8.385, 18.495], [1.732, 10.661, 21.734], [5.232, 5.413, 21.733], [5.232, 2.688, 21.928], [6.99, 1.478, 20.103], [5.232, 4.159, 23.316], [6.981, 6.824, 22.215], [6.795, 6.549, 14.905], [0.295, 1.714, 20.148], [6.729, 3.995, 15.615], [1.732, 2.687, 21.926], [5.665, 1.523, 15.361], [3.482, 3.012, 23.742], [3.481, 1.572, 22.217], [4.384, 4.176, 19.757], [6.982, 8.26, 23.743], [1.731, 5.412, 21.733], [1.732, 9.408, 23.317], [1.616, 7.954, 18.95], [2.569, 2.212, 16.676], [-0.019, 6.823, 22.215], [5.232, 9.409, 23.318], [-0.02, 1.573, 22.216], [1.731, 7.939, 21.924], [3.482, 0.202, 23.692], [9.335, 1.43, 15.353], [3.557, 1.914, 20.161], [1.466, 5.795, 19.365], [6.423, 7.689, 17.195], [6.981, 1.573, 22.217], [3.481, 6.824, 22.215], [5.047, 7.778, 15.616], [0.904, 5.973, 17.279], [3.818, 1.29, 14.695], [-0.152, 6.859, 20.142], [2.131, 4.055, 16.081], [4.674, 1.247, 12.731], [3.046, 3.316, 14.339], [0.092, 9.198, 19.683], [3.701, 5.552, 13.14], [6.572, 9.578, 18.943], [0.985, 4.919, 12.411], [0.16, 3.6, 15.536], [10.027, 1.219, 13.395], [6.051, 9.235, 14.678], [5.392, 5.309, 18.458], [3.658, 7.403, 14.104], [1.282, 10.372, 18.443], [0.326, 6.54, 12.884], [9.022, 0.32, 18.856], [7.311, 2.69, 11.038], [7.877, 6.888, 16.437], [3.53, 9.534, 15.605], [7.851, 10.029, 16.67], [3.712, 0.56, 18.049]]}, "run_times": ["melt and quench of 2 cells with the learned potential PET-MAD, 64 runs (167 atoms): 2,151 to 11,276 s each on 4 vCPUs (AMD EPYC, Intel Xeon).", "r²SCAN relaxation, 127 runs (167 atoms): 520 to 3,984 s each on 16 vCPUs (AMD EPYC, Intel Xeon).", "HSE06 single point, 4 runs (167 atoms): 663 to 1,108 s each on 16 vCPUs (AMD EPYC, Intel Xeon)."]}